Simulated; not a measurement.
{"formula": "Li2Pt(OH)6", "space_group": "P-3", "property": "dielectric response", "method": {"name": "r²SCAN perturbation theory for the field, and r²SCAN+rVV10 finite displacements for the vibrations, at 0 K", "program": "dft", "known_error": "In our tests against measurements, in r²SCAN, electronic permittivities under 5, in transition metals' compounds, were typically 10% off (4 crystals), and static ones under 20 were 4% off (85, mostly measured at room temperature), but no tested crystal was molecular or hydrogen-bonded."}, "notes": ["Harmonic stretches of bonds to H lie several per cent above the real ones.", "Any group that turns in the real crystal, and would add to the static permittivity, is held here in one orientation.", "The indices and the reflectance, at normal incidence, hold well below the gap and above the vibrations, and the polarisability is by Clausius and Mossotti's relation. A single permittivity is a mean over directions, and the single index and the reflectance follow from the mean electronic permittivity. The principal indices are listed lowest first, and the birefringence is their spread.", "Tensors have x along a and y in the plane of a and b, and a Born tensor is that of the atom at its site's listed position, with a row for each direction of the field.", "The listed frequencies are harmonic, at Γ and transverse, with each degenerate set given once. Stability away from Γ wasn't calculated.", "The values leave out spin–orbit coupling.", "The remaining notes are on the crystal's structure and ground state.", "In our tests on compounds of Rh, Ir, Pd, Pt or Au with oxygen or a halogen, the gap in r²SCAN+rVV10 was typically 30 to 50% narrower than HSE06's, which may itself be too wide."], "structure": {"cell": {"a": 5.315, "c": 4.45}, "sites": [["Li", "2d", "1/3", "2/3", 0.0447], ["Pt", "1a", 0, 0, 0], ["O", "6g", -0.0073, 0.3168, 0.2423], ["H", "6g", 0.138, 0.7743, 0.5879]], "relaxed_in": "r²SCAN+rVV10", "starting_structure": "a calculated one from the Materials Project"}, "values": {"static_permittivity": 8.21, "electronic_permittivity": 3.43, "ionic_permittivity": 4.78, "refractive_index": 1.85, "principal_refractive_indices": [1.823, 1.823, 1.911], "birefringence": 0.087, "reflectance_below_the_gap": 0.089, "electronic_polarisability_Å3_per_formula_unit": 11.6, "static_permittivity_tensor": [[7.87, 0, 0], [0, 7.87, 0], [0, 0, 8.89]], "electronic_permittivity_tensor": [[3.32, 0, 0], [0, 3.32, 0], [0, 0, 3.65]], "born_charges_e": [{"site": "Li", "mean": 1.12, "tensor": [[1.27, -0.03, 0], [0.03, 1.27, 0], [0, 0, 0.81]]}, {"site": "Pt", "mean": 2.54, "tensor": [[2.43, 0.19, 0], [-0.19, 2.43, 0], [0, 0, 2.74]]}, {"site": "O", "mean": -1.33, "tensor": [[-1.13, 0.3, 0.2], [0.4, -1.25, -0.41], [0.23, -0.36, -1.62]]}, {"site": "H", "mean": 0.54, "tensor": [[0.43, 0.06, -0.02], [0.01, 0.28, -0.09], [-0.08, -0.29, 0.9]]}], "infrared_active_frequencies_cm-1": [247, 261, 266, 289, 357, 409, 525, 536, 711, 829, 1100, 1159, 3498, 3549], "permittivity_that_each_adds": [0.67, 1.7, 0.5, 0.12, 0.54, 0.04, 0.31, 0.36, 0.3, 0.11, 0.05, 0.02, 0.01, 0.06], "other_optical_frequencies_cm-1": [188, 195, 289, 309, 351, 392, 554, 567, 687, 749, 1125, 1187, 3481, 3547], "highest_polar_longitudinal_frequency_cm-1": 3632}, "ground_state": {"method": "r²SCAN+rVV10", "program": "dft", "energy_above_hull_meV_per_atom": 0, "magnetic_order": "none"}, "notes_on_the_results": {"notes": ["Of the 4.78 that the ions add to the mean permittivity, 1.70 comes from the vibration at 261 cm⁻¹ (kinetic energy 54% O and 34% Li), 0.67 from that at 247 cm⁻¹ (67% Li, 14% O and 13% Pt) and 0.54 from that at 357 cm⁻¹ (58% Li and 35% O). The polar vibrations' mean frequency, weighted by what each adds and taken over inverse squares, is 303 cm⁻¹.", "The lowest optical vibration's kinetic energy is 95% O, and the highest one's 94% H.", "The structure's symmetry forbids piezoelectricity."]}, "run_times": {"this_property": ["r²SCAN+rVV10 finite-difference Γ-point phonons with their ground state (15 atoms, 96 k-points): 54 s on 16 vCPUs (Intel Xeon).", "r²SCAN DFPT permittivity and Born charges with their ground state (15 atoms, 96 k-points, further k-points of its own for the field's response): 12 s on 16 vCPUs (AMD EPYC).", "Together these used 18 vCPU-minutes."]}}